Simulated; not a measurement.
{"subject": "GaAlAs₂ with Si on 12.5% of the Al sites (1.4×10²¹ cm⁻³)", "series": ["Dopants on 12.5% of the Al sites of GaAlAs₂ (1.4×10²¹ cm⁻³)", "Si on Al in GaAlAs₂"], "host": {"name": "GaAlAs₂", "space_group": "P-4m2", "conventional_vectors_ang": {"a": [0.0, -4.014, 0.0], "b": [4.014, 0.0, 0.0], "c": [0.0, 0.0, 5.669]}, "about": "Its lattice was relaxed beforehand in our DFT code, with r²SCAN. It's an ordered model of an alloy whose real crystals are usually disordered.", "conduction_edge_at": "R", "valence_edge_at": "Γ"}, "cell": {"about": "One neutral dopant in a periodic cell with the undoped lattice, so the dopants form an ordered array, all of them substitutional, with no pairs, clusters or compensating defects. It doesn't show whether so much can be dissolved, or how much of it would be active in a real sample. In particular, one neutral dopant can't form a negative DX centre by taking another's electron.", "formula": "Ga8Al7As16Si", "nearest_dopants_apart_ang": 9.8, "vectors_ang": [[0.0, 8.028, 5.669], [8.028, 0.0, -5.669], [-8.028, 0.0, -5.669]]}, "structure": {"method": "r²SCAN in VASP 6.6.1 (our patched build), on a k-mesh of 3×3×3, through Γ, with our own optimiser. PBEsol first relaxed 6 starts with no symmetry in a cell of 64 atoms: the dopant on its site, with its neighbours moved out or in, with a bond broken in either of two ways, and shaken. r²SCAN then relaxed the lowest few there, each with the symmetry that it nearly had, and the best once more with no symmetry and a bond stretched. The lowest, and up to three others that might be lower at this concentration, were then relaxed in this cell. A form with less symmetry is taken only if it's lower by about 0.03 eV. In r²SCAN, a dopant whose valence differs from the replaced atom's began with a moment, and unless one is given lost it, or was lower without it. A hybrid's own relaxation, which wasn't run, might trap a carrier that this leaves free.", "site": "Al site, beside 4 As", "point_group": "-42m", "keeps_the_site's_symmetry": true, "dopant's_move_ang": 0.0, "bonds_ang": ["As 2.397", "As 2.397", "As 2.397", "As 2.397"], "the_replaced_atom's_bonds_ang": ["As 2.454", "As 2.454", "As 2.454", "As 2.454"], "atoms_near_the_dopant_ang": ["Si 0.000 0.000 0.000", "As -1.956 0.000 -1.386", "As 0.000 -1.956 1.386", "As 1.956 0.000 -1.386", "As 0.000 1.956 1.386", "Al 4.001 0.000 0.024", "Al -4.001 0.000 0.024", "Al 0.000 4.001 -0.024", "Al 0.000 -4.001 -0.024", "Ga -1.987 -2.025 -2.832", "Ga 1.987 -2.025 -2.832", "Ga -2.025 -1.987 2.832", "Ga 2.025 -1.987 2.832", "Ga 2.025 1.987 2.832", "Ga -1.987 2.025 -2.831", "Ga 1.987 2.025 -2.831", "Ga -2.025 1.987 2.831"]}, "lattice_strain": {"method": "r²SCAN in VASP 6.6.1 (our patched build): the doped cell's stress, less the undoped cell's and corrected for the plane waves' cutoff and the forces left on its atoms, over the host's stiffness. This is the strain that would free the cell, to first order, averaged over the dopant's orientations. It includes the free carriers' own effect. The bands below are at the undoped lattice, and the gap's further change is the undoped host's under this strain, in r²SCAN.", "known_error": "Against measured lattices, for 17 dopants in Si, Ge, diamond, GaAs, GaSb and two oxides, the median error in the strain over the dopants' density was 0.25 Å³, or 9%, with every sign right, which passed our check. In those oxides, Nb's in SrTiO₃ was 1% too large, and Sn's in In₂O₃ 37% too small. It has no layered host. ", "mean_linear_strain_percent": -0.058, "by_axis_percent": {"across c": -0.122, "along c": 0.069}, "linear_strain_over_the_dopants'_density_ang3": -0.43, "gap's_further_change_eV": 0.002}, "bands": {"method": "Each method is a self-consistent run in VASP 6.6.1 (our patched build) on the structure above, with a Gaussian smearing of 0.08 eV and no spin–orbit coupling. Our own script unfolds its orbitals by projecting them on the host's Bloch states. A doped cell's band edge is where most of the weight of the host's edge state has gone, so the dopant's own states may lie in the gap beyond it. Where the dopant splits degenerate states, an edge or valley is the mean of those that fold onto one k-point of the cell. Changes are from the same cell with no dopant, and an edge's own shift is against the mean potential at the cores of the host's atoms beyond the dopant's neighbours. A share on an atom is that of the weight within all the atoms' spheres. Carriers count as free where over half of their orbital (or 35%, if that gives a whole number of them) lies on the host's few states nearest the edge, or nearly all on its nearest dozen, and the edge itself holds some. Two filled orbitals that share one such state evenly count as one. The plane waves reach 430 eV, with the PAW files Al_GW, As_GW, Ga_d_GW and Si_GW. The undoped host's Fermi surface for that many carriers comes from fine k-meshes of its primitive cell, in the same method, at 0 K, and gives the rigid bands' values. The unfolded band's shift and slope at 4 pairs of k-points then give the values with the dopant, and those with the same carriers in a uniform background in its place. Those points lie away from the array's Bragg planes, on HSE06's surface for the nearest of 0.5, 1, 2 or 3 carriers in the cell. An ordered array also slows an orbital just by mixing in the host's states that it folds nearby, as a random alloy wouldn't. So the slope is divided by that which the same mixture of up to 14 of the nearest would have in the rigid bands. The Fermi level and the edges keep the array's repulsion between those states, except among nearly level ones, whose mean is taken. The optical mass is ne²/ε₀ωp², with ωp unscreened, so a measured plasma edge lies lower by about √ε∞. It has no enhancement by phonons. None of these functionals has the carriers' dynamical screening, which narrows a real doped crystal's gap, and only the hybrid has part of their exchange. The absorption edge is the lowest vertical transition that the carriers don't block, whether or not it's allowed, with no excitons or band tails. The band that holds no carriers is taken to shift as its edge does.", "known_error": "The masses missed our check against measured plasma energies: for 10 pairs of host and dopant, HSE06's median error was 32%, and the meta-GGAs' 19 to 34%. In HSE06, Mo in In₂O₃ got no mass, and counts as a miss. P in Ge was within 1%, Sn in In₂O₃ about 10% too light, C in GaAs 45% too heavy, and Nb in SrTiO₃ 65% too light. Two labs' masses for Al in ZnO themselves differ by a factor of 1.8. The rise of the absorption edge, or of the Fermi level over the valence edge, missed our check: for 10 donors in oxides and GaN, HSE06's was always above the measured one, by a median of 0.24 eV, or 82%, and the meta-GGAs' by 0.23 to 0.29 eV. It had the right order in 39 of the 41 pairs of one lab's samples that differ by over 0.05 eV. The gap's narrowing by carriers missed our check: for Si in β-Ga₂O₃ and Zn in GaAs, HSE06 gave only about 12% of that inferred from measurements, and the meta-GGAs about 5%. In our tests on F in ZnO and Al in Si, a cutoff of 620 eV with finer grids moved the meta-GGAs' change of gap, Fermi level and mass by at most 1%. For Al in 54 atoms of Si, a finer k-mesh moved HSE06's by 3%, 1% and under 1%. The array's shape matters. For 147 dopants in two shapes of cell, scaled to one concentration, r²SCAN's change of gap differed by a median of 0.012 eV (28% of it), and for one in ten by over 0.04 eV, or more than its own size. Between two shapes of cell, for 120 donors and acceptors in r²SCAN, the dopant's effect on the Fermi level differed by a median of 0.006 eV (2% of its depth), and for one in ten by over 0.04 eV (9%). Its effect on the mass differed by under 4% of the mass for nine in ten. ", "HSE06, a screened hybrid": {"k_mesh": "2×2×2, shifted off Γ", "spin": "It was run without spin.", "outcome": "Each dopant gives 1 free electron to the host's conduction band, or 1.4×10²¹ cm⁻³.", "undoped_gap_eV": 1.824, "gap_change_eV": -0.025, "conduction_edge": {"shift_eV": -0.089, "weight_kept_percent": 98, "on_the_dopant_percent": 1.9}, "valence_edge": {"shift_eV": -0.064, "weight_kept_percent": 99, "on_the_dopant_percent": 0.8}, "next_valleys": [{"band": "conduction", "at": "Γ", "from_the_edge_when_undoped_eV": 0.049, "change_eV": -0.078}, {"band": "conduction", "at": "0.94 of the way from Γ to M", "from_the_edge_when_undoped_eV": 0.254, "change_eV": -0.014}], "free_electrons": {"with_the_dopant": {"fermi_level_above_the_conduction_edge_eV": 0.457, "fermi_level_above_the_valence_edge_eV": 2.256, "absorption_edge's_rise_eV": 0.391, "optical_mass_in_electron_masses": 0.361, "unscreened_plasma_energy_eV": 2.29}, "undoped_in_a_uniform_background": {"gap_change_eV": -0.018, "fermi_level_above_the_conduction_edge_eV": 0.505, "absorption_edge's_rise_eV": 0.446, "optical_mass_in_electron_masses": 0.352, "unscreened_plasma_energy_eV": 2.31}, "undoped_with_rigid_bands": {"fermi_level_above_the_conduction_edge_eV": 0.515, "absorption_edge's_rise_eV": 0.475, "optical_mass_in_electron_masses": 0.354, "optical_mass_by_axis": {"across c": 0.339, "along c": 0.389}, "unscreened_plasma_energy_eV": 2.31, "states_at_the_fermi_level_per_eV_cm3": 7e+21}}, "band_at_the_fermi_surface": {"slope_over_the_undoped_band's": 0.98, "at_each_pair_of_k_points": [0.98, 0.99, 1.02, 0.95], "with_only_the_seven_nearest_put_down_to_the_array": 0.96, "with_the_array's_own_slowing": 0.93, "weight_kept_percent": 88, "on_the_dopant_percent": 5.9, "mostly_in_its_shell": "s", "on_the_replaced_atom_when_undoped_percent": 1.4}}, "r²SCAN, a meta-GGA": {"k_mesh": "6×6×6, shifted off Γ", "spin": "It was run without spin.", "outcome": "Each dopant gives 1 free electron to the host's conduction band, or 1.4×10²¹ cm⁻³.", "undoped_gap_eV": 1.448, "gap_change_eV": -0.015, "conduction_edge": {"shift_eV": -0.088, "weight_kept_percent": 98, "on_the_dopant_percent": 1.9}, "valence_edge": {"shift_eV": -0.073, "weight_kept_percent": 99, "on_the_dopant_percent": 0.8}, "next_valleys": [{"band": "conduction", "at": "Γ", "from_the_edge_when_undoped_eV": 0.074, "change_eV": -0.059}, {"band": "conduction", "at": "0.94 of the way from Γ to M", "from_the_edge_when_undoped_eV": 0.303, "change_eV": -0.007}], "free_electrons": {"with_the_dopant": {"fermi_level_above_the_conduction_edge_eV": 0.5, "fermi_level_above_the_valence_edge_eV": 1.933, "absorption_edge's_rise_eV": 0.421, "optical_mass_in_electron_masses": 0.372, "unscreened_plasma_energy_eV": 2.25}, "undoped_in_a_uniform_background": {"gap_change_eV": -0.006, "fermi_level_above_the_conduction_edge_eV": 0.548, "absorption_edge's_rise_eV": 0.479, "optical_mass_in_electron_masses": 0.364, "unscreened_plasma_energy_eV": 2.28}, "undoped_with_rigid_bands": {"fermi_level_above_the_conduction_edge_eV": 0.552, "absorption_edge's_rise_eV": 0.488, "optical_mass_in_electron_masses": 0.365, "optical_mass_by_axis": {"across c": 0.347, "along c": 0.408}, "unscreened_plasma_energy_eV": 2.27, "states_at_the_fermi_level_per_eV_cm3": 7.2e+21}, "rigid_bands'_change_with_spin_orbit_coupling": {"fermi_level's_depth_eV": -0.001, "optical_mass_percent": 0}}, "band_at_the_fermi_surface": {"slope_over_the_undoped_band's": 0.98, "at_each_pair_of_k_points": [0.97, 0.98, 1.02, 0.96], "with_only_the_seven_nearest_put_down_to_the_array": 0.96, "with_the_array's_own_slowing": 0.93, "weight_kept_percent": 90, "on_the_dopant_percent": 5.5, "mostly_in_its_shell": "s", "on_the_replaced_atom_when_undoped_percent": 1.3}}, "TASK, a meta-GGA made for band gaps": {"k_mesh": "6×6×6, shifted off Γ", "spin": "It was run without spin.", "outcome": "Each dopant gives 1 free electron to the host's conduction band, or 1.4×10²¹ cm⁻³.", "undoped_gap_eV": 1.993, "gap_change_eV": -0.044, "conduction_edge": {"shift_eV": -0.114, "weight_kept_percent": 97, "on_the_dopant_percent": 2.1}, "valence_edge": {"shift_eV": -0.07, "weight_kept_percent": 99, "on_the_dopant_percent": 0.7}, "next_valleys": [{"band": "conduction", "at": "Γ", "from_the_edge_when_undoped_eV": 0.159, "change_eV": -0.013}, {"band": "conduction", "at": "0.94 of the way from Γ to M", "from_the_edge_when_undoped_eV": 0.352, "change_eV": -0.024}], "free_electrons": {"with_the_dopant": {"fermi_level_above_the_conduction_edge_eV": 0.543, "fermi_level_above_the_valence_edge_eV": 2.492, "optical_mass_in_electron_masses": 0.386, "unscreened_plasma_energy_eV": 2.21}, "undoped_in_a_uniform_background": {"gap_change_eV": -0.034, "fermi_level_above_the_conduction_edge_eV": 0.587, "optical_mass_in_electron_masses": 0.376, "unscreened_plasma_energy_eV": 2.24}, "undoped_with_rigid_bands": {"fermi_level_above_the_conduction_edge_eV": 0.586, "optical_mass_in_electron_masses": 0.38, "optical_mass_by_axis": {"across c": 0.363, "along c": 0.421}, "unscreened_plasma_energy_eV": 2.23, "states_at_the_fermi_level_per_eV_cm3": 6.9e+21}}, "band_at_the_fermi_surface": {"slope_over_the_undoped_band's": 0.99, "at_each_pair_of_k_points": [0.96, 0.99, 1.03, 0.96], "with_only_the_seven_nearest_put_down_to_the_array": 0.97, "with_the_array's_own_slowing": 0.94, "weight_kept_percent": 91, "on_the_dopant_percent": 5.3, "mostly_in_its_shell": "s", "on_the_replaced_atom_when_undoped_percent": 1.0}}, "LAK, a meta-GGA made for gaps and bonding": {"k_mesh": "6×6×6, shifted off Γ", "spin": "It was run without spin.", "outcome": "Each dopant gives 1 free electron to the host's conduction band, or 1.4×10²¹ cm⁻³.", "undoped_gap_eV": 1.808, "gap_change_eV": -0.026, "conduction_edge": {"shift_eV": -0.098, "weight_kept_percent": 97, "on_the_dopant_percent": 2.2}, "valence_edge": {"shift_eV": -0.071, "weight_kept_percent": 99, "on_the_dopant_percent": 0.8}, "next_valleys": [{"band": "conduction", "at": "Γ", "from_the_edge_when_undoped_eV": 0.142, "change_eV": -0.036}, {"band": "conduction", "at": "0.94 of the way from Γ to M", "from_the_edge_when_undoped_eV": 0.247, "change_eV": 0.001}], "free_electrons": {"with_the_dopant": {"fermi_level_above_the_conduction_edge_eV": 0.444, "fermi_level_above_the_valence_edge_eV": 2.226, "absorption_edge's_rise_eV": 0.284, "optical_mass_in_electron_masses": 0.393, "unscreened_plasma_energy_eV": 2.19}, "undoped_in_a_uniform_background": {"gap_change_eV": -0.005, "fermi_level_above_the_conduction_edge_eV": 0.496, "absorption_edge's_rise_eV": 0.357, "optical_mass_in_electron_masses": 0.384, "unscreened_plasma_energy_eV": 2.22}, "undoped_with_rigid_bands": {"fermi_level_above_the_conduction_edge_eV": 0.498, "absorption_edge's_rise_eV": 0.364, "optical_mass_in_electron_masses": 0.385, "optical_mass_by_axis": {"across c": 0.368, "along c": 0.423}, "unscreened_plasma_energy_eV": 2.22, "states_at_the_fermi_level_per_eV_cm3": 7.5e+21}}, "band_at_the_fermi_surface": {"slope_over_the_undoped_band's": 0.98, "at_each_pair_of_k_points": [0.97, 0.97, 1.02, 0.95], "with_only_the_seven_nearest_put_down_to_the_array": 0.95, "with_the_array's_own_slowing": 0.92, "weight_kept_percent": 87, "on_the_dopant_percent": 6.3, "mostly_in_its_shell": "s", "on_the_replaced_atom_when_undoped_percent": 1.4}}, "agreement": "The methods agree on the number of free carriers. At the undoped lattice the gap narrows in HSE06, r²SCAN, TASK and LAK. Against the rigid bands', the optical mass changes by no more than 8% in HSE06, r²SCAN, TASK and LAK."}, "run_times": ["PBEsol relaxation of a doped cell in VASP, 6 runs (64 atoms): 179 to 444 s each on 8 vCPUs (AMD EPYC, Intel Xeon).", "r²SCAN relaxation of a doped cell in VASP, 2 runs (64 atoms): 1,218 to 3,745 s each on 32 vCPUs (AMD EPYC, Intel Xeon).", "r²SCAN relaxation of a doped cell in VASP (32 atoms): 294 s on 16 vCPUs (AMD EPYC).", "r²SCAN bands of the doped cell in VASP (32 atoms): 283 s on 32 vCPUs (AMD EPYC).", "r²SCAN stress of the doped cell in VASP (32 atoms): 1,066 s on 16 vCPUs (AMD EPYC).", "r²SCAN stress of the undoped cell in VASP (32 atoms): 920 s on 16 vCPUs (AMD EPYC).", "r²SCAN bands of the undoped cell in VASP (32 atoms): 446 s on 32 vCPUs (AMD EPYC).", "r²SCAN bands of the undoped cell with carriers in a uniform background in VASP (32 atoms): 419 s on 32 vCPUs (Intel Xeon).", "TASK bands of the doped cell in VASP (32 atoms): 518 s on 32 vCPUs (AMD EPYC).", "TASK bands of the undoped cell in VASP (32 atoms): 481 s on 32 vCPUs (AMD EPYC).", "TASK bands of the undoped cell with carriers in a uniform background in VASP (32 atoms): 734 s on 32 vCPUs (Intel Xeon).", "LAK bands of the doped cell in VASP (32 atoms): 499 s on 32 vCPUs (AMD EPYC).", "LAK bands of the undoped cell in VASP (32 atoms): 472 s on 32 vCPUs (Intel Xeon).", "LAK bands of the undoped cell with carriers in a uniform background in VASP (32 atoms): 616 s on 32 vCPUs (AMD EPYC).", "HSE06 bands of the doped cell in VASP (32 atoms): 1,243 s on 32 vCPUs (AMD EPYC).", "HSE06 bands of the undoped cell in VASP (32 atoms): 800 s on 32 vCPUs (Intel Xeon).", "HSE06 bands of the undoped cell with carriers in a uniform background in VASP (32 atoms): 1,118 s on 32 vCPUs (AMD EPYC)."]}